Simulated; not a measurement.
{"formula": "K2YNpSe4", "space_group": "P2/m", "property": "effective masses", "method": {"name": "r²SCAN+rVV10 without spin–orbit coupling or phonons, as the bare bands' conductivity masses, averaged over each edge's carriers at 300 K", "program": "The DFT code and BoltzTraP2 26.3.1", "known_error": "We have no test on magnets or on f bands, whose masses depend strongly on the functional."}, "notes": ["A carrier's mass is the harmonic mean over directions.", "The distance to the next band is the least at one k-point, among the states within 0.1 eV of the edge.", "A density-of-states mass is that of one band with both spins which would hold as many carriers.", "The moments are held in their order, which a real crystal may have lost at 300 K. Another order, even of nearly the same energy, can halve or double a heavy mass.", "In reality an actinide's 5f bands are much changed by spin–orbit coupling and by correlation, which are left out, so the figures for any edge that is made of them are only a rough guide.", "The remaining notes are on the crystal's structure and ground state.", "A partly filled 5f shell has several states in r²SCAN, and a calculation can end in one that is up to 0.1 eV per atom above the lowest, with another gap and another ranking of the magnetic orders.", "The ground state's moments on neptunium are the spins alone, without the orbital moments that spin–orbit coupling brings. The real moments on neptunium, and their order, may be quite different, or they may vanish.", "r²SCAN puts the filled 5f levels of neptunium too high and the empty ones too low, so the real gap may be much wider than r²SCAN's.", "The ground state's two gaps alone don't show whether spin–orbit coupling has inverted the bands.", "With spin–orbit coupling a gap in r²SCAN+rVV10 is usually too narrow, unless the bands are inverted, so it needn't be nearer the real one than the gap without.", "r²SCAN+rVV10 can choose the wrong magnetic order, or give one to a crystal that really has none."], "caution": "Some of these results are doubtful; see the notes after them.", "values": {"electron_mass_mₑ": 0.51, "electron_masses_by_direction_mₑ": {"along b": 0.35, "at 7° from a": 0.57, "at 7° from the normal to the ab plane": 0.77}, "electron_density_of_states_mass_mₑ": 0.72, "effective_density_of_conduction_states_at_300_K_per_cm3": 1.5e+19, "conduction_bottom_at": "Γ", "distance_to_the_next_conduction_band_of_its_spin_eV": 0.0, "distance_to_the_conduction_bottom_of_the_other_spin_eV": 0.23, "hole_mass_mₑ": 0.89, "hole_masses_by_direction_mₑ": {"along b": 0.31, "at 10° from the normal to the bc plane": 12, "at 10° from c": 36}, "hole_density_of_states_mass_mₑ": 1.7, "effective_density_of_valence_states_at_300_K_per_cm3": 5.8e+19, "valence_top_at": "Γ", "distance_to_the_next_valence_band_of_its_spin_eV": 0.16, "distance_to_the_valence_top_of_the_other_spin_eV": 1.65}, "structure": {"cell": {"a": 7.346, "b": 4.241, "c": 7.948, "beta": 107.98}, "sites": [["K", "1a", 0, 0, 0], ["K", "1e", 0.5, 0.5, 0], ["Y", "1f", 0, 0.5, 0.5], ["Np", "1g", 0.5, 0, 0.5], ["Se", "2m", 0.2307, 0, 0.7093], ["Se", "2n", 0.257, 0.5, 0.2885]], "relaxed_in": "r²SCAN+rVV10", "starting_structure": "a calculated one from the Alexandria database"}, "ground_state": {"method": "r²SCAN+rVV10", "program": "dft", "energy_above_hull_meV_per_atom": 3, "magnetic_order": "ferromagnetic", "kind_of_order_is_decided_in_this_method": false}, "notes_on_the_results": {"notes": ["Spin–orbit coupling, which is left out, takes much of r²SCAN+rVV10's gap, so the real masses may be far from these, and even several times lighter.", "The gap of these bands, 0.72 eV, is well under HSE06's, 1.58, so their edges may be other states than the real ones, or have other shapes.", "The remaining notes are on the crystal's structure and ground state.", "The magnetic order is undecided, since the lowest states are too close to rank with confidence.", "The gap depends on the order: in r²SCAN+rVV10 and on the same k-points, another state, with opposed spins and no net moment, has a gap that is 0.36 eV wider."]}, "run_times": {"this_property": ["r²SCAN+rVV10 single point with band energies, 5 runs (8 atoms, 240 k-points, spin-polarised): from 55 s (bands at 320 k-points) to 1.8 min (bands at 283 k-points) on 16 vCPUs, summing to 6.5 min.", "BoltzTraP2, band interpolation and Boltzmann transport (8 atoms, 6 bands, 578 irreducible k-points): 7 s on 4 vCPUs (Intel Xeon).", "Together these used 1.8 vCPU-hours."]}}